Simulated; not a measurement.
{"formula": "Ir3Ga4", "space_group": "R-3m", "property": "optical response and colour of a metal", "method": {"name": "r²SCAN", "program": "dft", "known_error": "In our tests on 21 metals, its reflectance near 633 nm missed the measured one by 4 percentage points in the median, but by 19 to 28 in copper, TiN and AuAl₂, and in an earlier test by 38 in VN."}, "notes": ["The spectrum is that of independent particles, without local fields or spin–orbit coupling. The free electrons' damping isn't calculated, but taken as 0.1 eV. The transitions between bands are smeared by 0.1 eV, and their lifetimes, which would smooth peaks and dips, are left out.", "A reflectance is a flat surface's at normal incidence, and the colour is that of its mirror reflection in daylight. They and ε are means over polarisations. The film is free-standing and has that mean ε, and the sunlight is AM1.5G. The sphere is far smaller than the wavelength, and a value for a range is a mean over photon energy. The dip is the lowest clear local minimum from 390 to 750 nm, and its place is only rough.", "The lowest plasmon is taken as the first energy at which ε₁ rises through zero with an ε₂ under 2, or under 5 if that zero is sharp. The strongest peak of energy loss can lie far higher. Over 8 eV ε₁ often grazes zero, so the plasmon can be many eV wide, and another zero could have counted. Its energy hasn't been tested against measurement."], "values": {"unscreened_plasma_energy_of_free_electrons_eV": 5.33, "least_unscreened_plasma_energy_over_polarisations_eV": 3.9, "polarisation_of_plasmon_and_onset": "across c", "lowest_plasmon_eV": 20.43, "interband_onset_eV": null, "reflectance_percent": {"450 nm": 49, "550 nm": 51, "633 nm": 46, "650 nm": 45}, "permittivity_at_633_nm": {"ε1": 2.8, "ε2": 15}, "dip_in_reflectance": {"wavelength_nm": 650, "reflectance_percent": 45}, "interband_ε2": {"0.5 eV": 34, "0.75 eV": 33, "1 eV": 31, "1.25 eV": 25, "1.5 eV": 19, "2 eV": 16, "3 eV": 9.4, "5 eV": 8.5}, "colour_CIELAB": {"L*": 76, "a*": -3, "b*": 2, "C*": 4}, "sunlight_absorbed_by_an_opaque_piece_percent": 42, "daylight_through_a_10_nm_film_percent": 27, "width_of_hyperbolic_range_eV": 0.0, "absorption_of_a_small_sphere_in_water_um2_per_um3": {"400 to 700 nm": 19, "700 to 1350 nm": 6.5}, "mean_interband_ε2_from_800_to_2500_nm": 28}, "structure": {"cell": {"a": 4.238, "c": 20.368}, "sites": [["Ir", "3a", 0, 0, 0], ["Ir", "6c", 0, 0, 0.2533], ["Ga", "6c", 0, 0, 0.1304], ["Ga", "6c", 0, 0, 0.3843]], "relaxed_in": "r²SCAN", "starting_structure": "a guess, made by putting other elements into a known structure and scaling its cell"}, "ground_state": {"method": "r²SCAN", "program": "dft", "energy_above_hull_meV_per_atom": 42, "magnetic_order": "none"}, "notes_on_the_results": {"notes": ["The free electrons' plasma energy is 5.33 eV (5.9 across c and 3.9 along c). The plasmon is given for light polarised across c, where the crystal conducts best. That polarisation's ε₁ first rises through zero at 1.85 eV, but with an ε₂ of 11 that is too damped to count as a plasmon. The lowest zero that is sharp, or has little loss, is the plasmon at 20.43 eV.", "Up to 8 eV, the mean ε₂ of the transitions between bands has local peaks of 17 at 2.2 eV and 12 at 7.3 eV. For light polarised across c, the ε₂ of the transitions between bands is already over 1 at 0.3 eV, the lowest energy that is looked at, so no onset is given. A clear window, in which it stays under 1 just above the plasmon, is looked for only where the plasmon lies under 5 eV.", "At 633 nm, depending on the polarisation, it reflects 44% across c and 50% along c, a contrast of 7 points by the unrounded values.", "Between 0.5 and 5 eV, a small sphere of it in water absorbs with its most prominent peak at 1.80 eV, where its cross-section for each volume is 15 μm² per μm³ and ε is −2.0 + 11i for the polarisation that absorbs most. By 5 eV that cross-section has risen further, to 40. The sphere's plasmon needs ε₁ near −3.5 and a small ε₂.", "From 2.96 eV to 3.20 eV, ε₁ is negative for one polarisation and positive for another, and that is the widest of several such stretches. But to count as hyperbolic it has to be larger in size than ε₂ in both, and no such range is 0.05 eV wide. Within that stretch it comes nearest at 3.13 eV, where ε is 1.2 + 9.4i across c and −1.1 + 7.7i along c."]}, "run_times": {"this_property": ["r²SCAN single point with independent-particle optics (7 atoms, 700 k-points, 175-point k-mesh for the optics, 101 bands, k·p interpolation between the k-points): 57 s on 4 vCPUs (AMD EPYC)."]}}